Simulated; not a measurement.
{"formula": "Cd4Te3Se", "space_group": "Pmm2", "property": "surface energy and band edges", "of": {"face": "(0 0 1)", "terminations": ["half a plane of Cd, with TeSe at 1.54 Å beneath it as cut", "half a plane of Cd, with 2 Te at 1.66 Å beneath it as cut"]}, "method": {"name": "r²SCAN+rVV10 on a slab, with HSE06 for the band edges that are marked so", "program": "dft", "known_error": "In our tests on ten faces, ionisation energies were on average 0.4 eV off in HSE06 and 0.8 in r²SCAN, and up to 1.1 and 1.7 too low (MgO), and seven faces' affinities 0.3 and 0.4 eV off on average, and up to 0.9 and 1.2; the surface energy is untested."}, "notes": ["The cut leaves half of one plane on each side, and a face that ends in a whole plane can have very different values.", "The cut breaks 7.3 Cd–Te (2.81 to 2.83 Å) and 2.4 Cd–Se (2.66 Å) bonds per nm², for the two new faces together.", "The slab's two sides differ, so its energy and stress are their means, and any pair of numbers is in the order of the terminations.", "The slab is bare and stoichiometric. A learned potential (PET-OMat) chose its cut and starting positions, from which r²SCAN+rVV10 relaxed it, with its middle held. A reconstruction may have been missed.", "The remaining notes are on the crystal's structure and ground state.", "Without spin–orbit coupling, a narrow gap in r²SCAN+rVV10 of a compound of Sb, Te, Hg or Tl can be too wide as well as too narrow.", "With spin–orbit coupling a gap in r²SCAN+rVV10 is usually too narrow, so it needn't be nearer the real one than the gap without."], "caution": "Some of these results are doubtful; see the notes after them.", "values": {"mean_surface_energy_J_per_m2": 0.47, "ionisation_energy_eV": [5.37, 5.29], "electron_affinity_eV": [4.38, 4.3], "ionisation_energy_hse06_eV": [5.57, 5.49], "electron_affinity_hse06_eV": [4.18, 4.1], "mean_tensile_surface_stress_averaged_over_directions_N_per_m": 0.1, "outer_atoms_move_out_from_slab_middle_A": [{"Cd": -1.4}, {"Cd": -1.51}]}, "structure": {"cell": {"a": 4.538, "b": 9.084, "c": 6.394}, "sites": [["Cd", "1a", 0, 0, 0], ["Cd", "1b", 0, 0.5, 0.0353], ["Cd", "2h", 0.5, 0.2618, 0.5], ["Te", "1c", 0.5, 0, 0.2603], ["Te", "2g", 0, 0.2581, 0.7595], ["Se", "1d", 0.5, 0.5, 0.2581]], "relaxed_in": "r²SCAN+rVV10", "starting_structure": "a calculated one from the Materials Project", "slab": {"atoms": 48, "thickness_A": 19.2, "surface_cell": {"a": 9.08, "b": 9.08, "gamma": 90.0}}}, "ground_state": {"method": "r²SCAN+rVV10", "program": "dft", "energy_above_hull_meV_per_atom": 8, "magnetic_order": "none"}, "notes_on_the_results": {"notes": ["Relaxing moves Cd atoms by up to 1.5 Å, so the values are of a face that has rearranged, and may no longer end as it was cut.", "The values leave out spin–orbit coupling, which takes the crystal's gap from 0.98 to 0.77 eV, and can move both band edges."]}, "run_times": {"this_property": ["The learned potential PET-OMat, first guess at the structure, which DFT may not use (8 atoms): 9 s on 4 vCPUs (AMD EPYC).", "The learned potential PET-OMat, screening and relaxations of candidate slabs, 3 runs (at most 128 atoms): from 26 s (1 face) to 3.5 min (13 faces) on 16 vCPUs (AMD EPYC), summing to 5.0 min.", "r²SCAN+rVV10 single point, 13 runs: from 18 s (16 atoms, 35 k-points, cell with vacuum) to 76 s (48 atoms, 16 k-points, cell with vacuum) on 16 vCPUs (AMD EPYC), summing to 9.2 min.", "r²SCAN+rVV10 single point, 6 runs: from 15 s (8 atoms, 140 k-points) to 54 s (32 atoms, 4 k-points, cell with vacuum) on 4 vCPUs (AMD EPYC), summing to 3.2 min.", "r²SCAN+rVV10 relaxation in a fixed cell, 8 runs (cell with vacuum): from 20 s (16 atoms, 20 k-points, 4 steps) to 75 s (40 atoms, 12 k-points, 5 steps) on 16 vCPUs (AMD EPYC), summing to 5.6 min.", "r²SCAN+rVV10 single point with band energies, 4 runs (cell with vacuum): from 55 s (24 atoms, 35 k-points, bands at 22 k-points) to 1.9 min (40 atoms, 20 k-points, bands at 14 k-points) on 16 vCPUs (AMD EPYC), summing to 5.4 min.", "r²SCAN+rVV10 single point with band energies, 2 runs (8 atoms, bands at 1 k-point): 13 s (72 k-points) and 17 s (108 k-points) on 4 vCPUs (AMD EPYC).", "HSE06 single point with band energies (8 atoms, 72 k-points, bands at 1 k-point): 47 s on 16 vCPUs (Intel Xeon).", "HSE06 single point, 4 runs (cell with vacuum): from 4.5 min (16 atoms, 12 k-points) to 30 min (32 atoms, 4 k-points) on 16 vCPUs (AMD EPYC), summing to 46 min.", "Together these used 19 vCPU-hours.", "These runs were for 4 cuts of its faces together."]}}